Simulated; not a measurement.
{"formula": "TlSe", "space_group": "I4/mcm", "property": "relaxed structure and ground state", "method": {"name": "PBEsol", "program": "VASP 6.6.1", "in_general": "The crystal is relaxed with density functional theory in VASP, a plane-wave PAW code, using PBEsol, a GGA functional, with spin. DFT starts from a learned potential's guess (PET-MAD or PET-OMat) where that lies near the starting structure, and from the starting structure too where the guess goes far. A few collinear magnetic orders are tried wherever a moment survives, and the relaxation keeps the starting symmetry unless such an order lowers it. All this is at 0 K, for perfectly ordered crystals, without zero-point energy, spin–orbit coupling, a Hubbard U or long-range dispersion forces. VASP gives the energies, forces and stresses, and our own optimiser moves the atoms and the cell, with the stress corrected for the finite cutoff."}, "values": {"volume_Å3_per_atom": 27.56, "density_g_per_cm3": 8.54, "formation_energy_eV_per_atom": -0.245, "band_gap_eV": 0.0, "magnetic_order": "none"}, "structure": {"cell": {"a": 7.955, "c": 6.968}, "sites": [["Tl", "4a", 0, 0, 0.25], ["Tl", "4b", 0, 0.5, 0.25], ["Se", "8h", 0.183, 0.683, 0]], "relaxed_in": "PBEsol", "starting_structure": "a measured one from the Crystallography Open Database", "before_relaxation": {"space_group": "I4/mcm", "cell": {"a": 8.02, "c": 6.971}, "sites": [["Tl", "4a", 0, 0, 0.25], ["Tl", "4b", 0, 0.5, 0.25], ["Se", "8h", 0.1784, 0.6784, 0]]}}, "measured": ["Measured at an unlisted temperature: a = 8.020 Å and c = 6.971 Å (Bradtmöller et al., Zeitschrift für anorganische und allgemeine Chemie 620, 1073, 1994; COD 1523293). The relaxed volume is 1.7% smaller. In the measured cell, the relaxed fractional coordinates put every atom within 0.06 Å of its measured place."], "notes_on_the_results": {"notes": ["Relaxed TlSe: space group I4/mcm, 8 atoms in the primitive cell, 27.56 Å³ per atom, 8.54 g/cm³", "Neighbours: Tl1 has 8 Se at 3.39 Å and 2 Tl at 3.48 Å. Tl2 has 4 Se at 2.70 Å [TlSe₄ tetrahedron, angles 100 to 115°]. Se has 6 Tl (2 at 2.70 and 4 at 3.39 Å, the nearest two 80° apart).", "Formation energy: −0.245 eV per atom, from hcp Tl (space group P6_3/mmc) and trigonal Se (space group P3_121).", "Magnetism: no moments survive from a start with parallel spins.", "Band gap (PBEsol): none, as the valence and conduction bands overlap, by at least 0.27 eV. The density of states at the Fermi level, averaged over about 0.1 eV, is 0.05 per eV per atom."]}, "run_times": {"this_calculation": ["VASP, PBEsol single point (8 atoms, 3×3×3 k-mesh, spin-polarised, light settings): 28 s on 16 vCPUs (AMD EPYC).", "The learned potential PET-OMat, finite-difference Hessian to precondition DFT's relaxation, 2 runs (8 atoms): 9 to 10 s each on 4 vCPUs (AMD EPYC).", "VASP, PBEsol relaxation, 2 runs (8 atoms): 69 s (45 k-points, 5 steps) and 2.0 min (5×5×5 k-mesh, 3 steps) on 16 vCPUs.", "VASP, PBEsol single point with band energies (8 atoms, 5×5×5 k-mesh, bands at 265 k-points): 2.0 min on 16 vCPUs (AMD EPYC).", "Together these used 90 vCPU-minutes."]}}